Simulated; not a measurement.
{"formula": "Y(HSeO3)(SeO3)·2H2O", "space_group": "P2_12_12_1", "property": "spin–orbit splittings at the band edges", "method": {"name": "r²SCAN with spin–orbit coupling", "program": "dft", "known_error": "In our tests on 11 semiconductors with no atom heavier than tellurium, r²SCAN's split-off energies were typically 5% under the measured ones (in Carrier and Wei, arXiv:cond-mat/0403409), while its gaps are usually too narrow, and its spin splittings have had only one test against measurement (Sakano et al., arXiv:1205.3005)."}, "notes": ["The bands, and so the gap, were made self-consistent with spin–orbit coupling, with no atom moved.", "Coordinates of k are in the reciprocal axes of the conventional cell.", "The remaining notes are on the crystal's structure and ground state.", "The gap in r²SCAN+rVV10 is typically 20 to 30% too narrow, by our tests."], "values": {"r²SCAN_gap_without_the_coupling_eV": 5.07, "r²SCAN_gap_with_the_coupling_eV": 5.06, "valence_top_at": "near k = (0, 0, 0.46)", "conduction_bottom_at": "near k = (0, 0.42, 0)", "valence_spin_splitting_meV": 0, "conduction_spin_splitting_meV": 14}, "structure": {"cell": {"a": 6.558, "b": 6.874, "c": 15.908}, "sites": [["Y", "4a", 0.124, 0.1176, 0.2163], ["H", "4a", 0.0246, 0.4265, 0.0986], ["H", "4a", 0.0456, 0.253, 0.8966], ["H", "4a", 0.106, 0.2583, 0.0375], ["H", "4a", 0.1889, 0.1683, 0.5488], ["H", "4a", 0.1815, 0.0759, 0.9167], ["Se", "4a", 0.1299, 0.3242, 0.4242], ["Se", "4a", 0.1528, 0.3777, 0.727], ["O", "4a", 0.0323, 0.8883, 0.6993], ["O", "4a", 0.0608, 0.2082, 0.5192], ["O", "4a", 0.105, 0.9071, 0.0993], ["O", "4a", 0.0871, 0.1674, 0.9423], ["O", "4a", 0.1093, 0.3099, 0.0959], ["O", "4a", 0.1459, 0.1204, 0.3639], ["O", "4a", 0.1866, 0.4396, 0.2596], ["O", "4a", 0.192, 0.7992, 0.2663]], "relaxed_in": "r²SCAN+rVV10", "starting_structure": "a measured one from the Crystallography Open Database"}, "ground_state": {"method": "r²SCAN+rVV10", "program": "dft", "energy_above_hull_meV_per_atom": 0, "magnetic_order": "none"}, "notes_on_the_results": {"notes": ["Without the coupling, neither edge is a threefold level that lies clear of the other bands, so no split-off energy is given.", "Spins at the valence edge: the band's two branches lie within 1 meV of each other. At the zone-boundary point k = (0, 0, 0.5) the level is fourfold, or nearly, so no one linear coefficient describes it.", "Spins at the conduction edge: the band's two branches lie 14 meV apart. The edge lies 0.076 Å⁻¹ from the zone-boundary point k = (0, 0.5, 0), where time reversal makes them meet, and 10 meV lower than the band there. The mean of the two branches is lower at the edge too, and without the coupling the edge already lies 0.08 Å⁻¹ from that point. So it has been moved by something besides the splitting, and no linear coefficient describes it. Close to that point the band's branches part by 2αk, with α of 0.29 eV Å along [0 1 0] and next to nothing across it, which doesn't count as the edge's."]}, "run_times": {"this_property": ["r²SCAN single point, 2 runs (64 atoms): 15 s (18 k-points) and 31 s (60 k-points) on 16 vCPUs (AMD EPYC).", "r²SCAN single point with band energies, 3 runs (64 atoms, 18 k-points): from 17 s (bands at 7 k-points) to 35 s (bands at 29 k-points) on 16 vCPUs (AMD EPYC), summing to 87 s.", "r²SCAN+SOC single point with band energies (64 atoms, 18 k-points, with a search for the band edges over many further k-points): 5.7 min on 16 vCPUs (AMD EPYC).", "Together these used 2.1 vCPU-hours."]}}